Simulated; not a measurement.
{"formula": "V2O3F", "space_group": "Cmcm", "property": "magnetic ground state among collinear orders", "method": {"name": "r²SCAN+U (U = 1 eV on V)", "program": "dft", "known_error": "On oxides and halides with a U in our tests, it told rightly whether a magnet has a net moment or is an antiferromagnet in 158 of 184, missed measured ordered moments by 0.3 μB on average, and gave an order to 10 of 11 that really have none. Its competing phases and elements may have used any of our builds. Put on one zero, their energies agreed within 0.13 meV per atom in nine of ten, but about one magnetic run in fifty ended in another state."}, "notes": ["The moments are spins alone, and a site's is that within a sphere whose radius is about 0.4 of its atom's shortest bond.", "A label such as V1 counts that element's sites, in the structure's order.", "In our tests on oxides, the gap in r²SCAN with a U missed measured ones by 0.5 eV on average, and was about as often too wide as too narrow."], "caution": "Some of these results are doubtful; see the notes after them.", "values": {"magnetic_order": "ferromagnetic", "kind_of_order_is_decided_in_this_method": true, "net_moment_μB_per_formula_unit": 3.0, "magnetisation_T": 0.55, "site_moments_μB": {"V1": 1.46, "V2": 1.46, "V3": 0.92, "O1": -0.06, "O2": -0.09, "O3": -0.06}, "list_of_orders": [{"order": "parallel spins", "energy_meV_per_magnetic_atom": 0}, {"order": "spins opposed in half of the V1–V2 pairs at 2.97 Å, none of the V2–V3 pairs at 3.38 Å, half of the V1–V3 pairs at 3.41 Å and half at 3.49 Å", "energy_meV_per_magnetic_atom": 8.7}, {"order": "spins opposed in all of the V1–V2 pairs at 2.97 Å, none of the V2–V3 pairs at 3.38 Å, all of the V1–V3 pairs at 3.41 Å and none at 3.49 Å", "energy_meV_per_magnetic_atom": 16.5}]}, "structure": {"cell": {"a": 6.283, "b": 6.788, "c": 11.882}, "sites": [["V", "4a", 0, 0, 0], ["V", "4c", 0, 0.0049, 0.25], ["V", "8f", 0, 0.4526, 0.1249], ["O", "8e", 0.3062, 0, 0], ["O", "8f", 0, 0.196, 0.1257], ["O", "8g", 0.1939, 0.4972, 0.25], ["F", "8f", 0, 0.1978, 0.624]], "relaxed_in": "r²SCAN+U (U = 1 eV on V)", "starting_structure": "a calculated one from the Materials Project"}, "ground_state": {"method": "r²SCAN+U", "program": "dft", "energy_above_hull_meV_per_atom": 3}, "notes_on_the_results": {"notes": ["By their coarse meshes of k-points, the list's energies can be several meV off.", "This is the lowest state found from 18 collinear starts. The list's distances and energies, per V, are from rougher runs with fewer k-points, on the structure relaxed from parallel spins. With the two compared states relaxed and with the full k-points, the best other state lies 4.7 meV per V higher. The list leaves out further states, from +17.7 up.", "The electrons with a U may settle in several states, and this is the lowest that a search found in this cell."]}}